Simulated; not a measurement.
{"series": "Core levels after adsorption of the compounds M(NMe2)3 on hydroxylated α-Al₂O₃(0001), with 15.3 bridging OH per nm²", "what_changes": "the central atom M", "about": "These values are gathered from the members' own records, and the series may have further members that aren't given here. A pair of members is compared in the methods that have both. The methods disagree on it if two put it in opposite orders, each by more than any stated margin, and it's otherwise too close to tell if one is within that margin. Signs are counted likewise. A percentage is null where the mean size is within the margin. Agreement between methods doesn't show that they're right.", "quantities": [{"quantity": "shift of the named atom's line from the free molecule's, in eV", "methods_and_checks": ["Plane-wave PAW DFT in VASP 6.6.1, as the difference of total energies with and without a core hole, corrected on a surface for the hole's periodic images. Each functional takes the same structure, which r²SCAN+rVV10 in our DFT code relaxed, mostly from a learned potential's proposal. Each element's binding energies are tied to one measured line, so the functionals' agreement on their size shows little, and it's their changes between members that test them. The runs have a frozen core, and on our test molecules r²SCAN's 2p shifts of Al, Si, P and S were on average 6 to 7% larger than all-electron PySCF's, by up to 0.6 eV, and some metals' were off by as large a share or more. A small shift whose initial- and final-state parts nearly cancel can be off by a larger one. A member with unlike atoms of an element gives the sort that its note names. Unless the quantity names an element, that atom can be of another element from one member to the next, as the one that binds comes first. Outside metals each face has its own zero, its vacuum level, so a change of binding energy between faces includes that of their potentials, and spectra wouldn't show it as it stands. Members can differ in their site and coverage, and their own records have the known errors."], "members": [{"member": "Al(NMe2)3", "note": "2p3/2 of Al in Al(NMe2)3, bonded to 3 N, and to O of the surface; counted from free Al(NMe2)3's Al bonded to 3 N; its sort is unchecked against measurements", "r²SCAN": -1.26, "HSE06": -1.35, "PBEsol": -1.29}, {"member": "Ga(NMe2)3", "note": "2p3/2 of Ga in Ga(NMe2)3, bonded to 3 N, and to O of the surface; counted from free Ga(NMe2)3's Ga bonded to 3 N; its sort is unchecked against measurements", "r²SCAN": -1.05, "HSE06": -1.08, "PBEsol": -1.07}, {"member": "In(NMe2)3", "note": "3d5/2 of In in In(NMe2)3, bonded to 3 N, and to O of the surface; counted from free In(NMe2)3's In bonded to 3 N; its sort is unchecked against measurements", "r²SCAN": -1.0, "HSE06": -1.06, "PBEsol": -1.04}], "agreement": {"margin": 0.1, "all methods": {"on_each_member's_sign": {"agree": 3, "disagree": 0}, "on_each_pair's_order": {"agree": 2, "disagree": 0, "too_close_to_tell": 1}}, "HSE06 against r²SCAN": {"on_each_member's_sign": {"agree": 3, "disagree": 0}, "on_each_pair's_order": {"agree": 2, "disagree": 0, "too_close_to_tell": 1}, "mean_difference": -0.06, "mean_absolute_difference_as_percent_of_the_mean_size": 5.4, "mean_absolute_difference_in_changes_between_members_as_percent_of_their_mean_size": 23.1}, "PBEsol against r²SCAN": {"on_each_member's_sign": {"agree": 3, "disagree": 0}, "on_each_pair's_order": {"agree": 2, "disagree": 0, "too_close_to_tell": 1}, "mean_difference": -0.03, "mean_absolute_difference_as_percent_of_the_mean_size": 2.7, "mean_absolute_difference_in_changes_between_members_as_percent_of_their_mean_size": 7.7}}}, {"quantity": "N 1s binding energy from the clean face's vacuum level, in eV", "methods_and_checks": ["Plane-wave PAW DFT in VASP 6.6.1, as the difference of total energies with and without a core hole, corrected on a surface for the hole's periodic images. Each functional takes the same structure, which r²SCAN+rVV10 in our DFT code relaxed, mostly from a learned potential's proposal. Each element's binding energies are tied to one measured line, so the functionals' agreement on their size shows little, and it's their changes between members that test them. The runs have a frozen core, and on our test molecules r²SCAN's 2p shifts of Al, Si, P and S were on average 6 to 7% larger than all-electron PySCF's, by up to 0.6 eV, and some metals' were off by as large a share or more. A small shift whose initial- and final-state parts nearly cancel can be off by a larger one. A member with unlike atoms of an element gives the sort that its note names. Unless the quantity names an element, that atom can be of another element from one member to the next, as the one that binds comes first. Outside metals each face has its own zero, its vacuum level, so a change of binding energy between faces includes that of their potentials, and spectra wouldn't show it as it stands. Members can differ in their site and coverage, and their own records have the known errors."], "members": [{"member": "Al(NMe2)3", "note": "1s of N in Al(NMe2)3, bonded to 2 C and Al; its sort is unchecked against measurements", "r²SCAN": 401.71, "HSE06": 401.71, "PBEsol": 401.89}, {"member": "Ga(NMe2)3", "note": "1s of N in Ga(NMe2)3, bonded to 2 C and Ga; its sort is unchecked against measurements", "r²SCAN": 402.29, "HSE06": 402.31, "PBEsol": 402.47}, {"member": "In(NMe2)3", "note": "1s of N in In(NMe2)3, bonded to 2 C and In; its sort is unchecked against measurements", "r²SCAN": 402.29, "HSE06": 402.34, "PBEsol": 402.48}], "agreement": {"margin": 0.1, "all methods": {"on_each_member's_sign": {"agree": 3, "disagree": 0}, "on_each_pair's_order": {"agree": 2, "disagree": 0, "too_close_to_tell": 1}}, "HSE06 against r²SCAN": {"on_each_member's_sign": {"agree": 3, "disagree": 0}, "on_each_pair's_order": {"agree": 2, "disagree": 0, "too_close_to_tell": 1}, "mean_difference": 0.0233, "mean_absolute_difference_as_percent_of_the_mean_size": 0.0, "mean_absolute_difference_in_changes_between_members_as_percent_of_their_mean_size": 8.6}, "PBEsol against r²SCAN": {"on_each_member's_sign": {"agree": 3, "disagree": 0}, "on_each_pair's_order": {"agree": 2, "disagree": 0, "too_close_to_tell": 1}, "mean_difference": 0.183, "mean_absolute_difference_as_percent_of_the_mean_size": 0.0, "mean_absolute_difference_in_changes_between_members_as_percent_of_their_mean_size": 1.7}}}, {"quantity": "C 1s binding energy from the clean face's vacuum level, in eV", "methods_and_checks": ["Plane-wave PAW DFT in VASP 6.6.1, as the difference of total energies with and without a core hole, corrected on a surface for the hole's periodic images. Each functional takes the same structure, which r²SCAN+rVV10 in our DFT code relaxed, mostly from a learned potential's proposal. Each element's binding energies are tied to one measured line, so the functionals' agreement on their size shows little, and it's their changes between members that test them. The runs have a frozen core, and on our test molecules r²SCAN's 2p shifts of Al, Si, P and S were on average 6 to 7% larger than all-electron PySCF's, by up to 0.6 eV, and some metals' were off by as large a share or more. A small shift whose initial- and final-state parts nearly cancel can be off by a larger one. A member with unlike atoms of an element gives the sort that its note names. Unless the quantity names an element, that atom can be of another element from one member to the next, as the one that binds comes first. Outside metals each face has its own zero, its vacuum level, so a change of binding energy between faces includes that of their potentials, and spectra wouldn't show it as it stands. Members can differ in their site and coverage, and their own records have the known errors."], "members": [{"member": "Al(NMe2)3", "note": "1s of C in Al(NMe2)3, bonded to 3 H and N; its sort is unchecked against measurements", "r²SCAN": 289.24, "HSE06": 289.24, "PBEsol": 289.24}, {"member": "Ga(NMe2)3", "note": "1s of C in Ga(NMe2)3, bonded to 3 H and N; its sort is unchecked against measurements", "r²SCAN": 289.78, "HSE06": 289.79, "PBEsol": 289.76}, {"member": "In(NMe2)3", "note": "1s of C in In(NMe2)3, bonded to 3 H and N; its sort is unchecked against measurements", "r²SCAN": 289.96, "HSE06": 289.98, "PBEsol": 289.93}], "agreement": {"margin": 0.1, "all methods": {"on_each_member's_sign": {"agree": 3, "disagree": 0}, "on_each_pair's_order": {"agree": 3, "disagree": 0}}, "HSE06 against r²SCAN": {"on_each_member's_sign": {"agree": 3, "disagree": 0}, "on_each_pair's_order": {"agree": 3, "disagree": 0}, "mean_difference": 0.01, "mean_absolute_difference_as_percent_of_the_mean_size": 0.0, "mean_absolute_difference_in_changes_between_members_as_percent_of_their_mean_size": 2.8}, "PBEsol against r²SCAN": {"on_each_member's_sign": {"agree": 3, "disagree": 0}, "on_each_pair's_order": {"agree": 3, "disagree": 0}, "mean_difference": -0.0167, "mean_absolute_difference_as_percent_of_the_mean_size": 0.0, "mean_absolute_difference_in_changes_between_members_as_percent_of_their_mean_size": 4.2}}}, {"quantity": "shift from the substrate's own line, of a surface atom that the species has changed, in eV", "methods_and_checks": ["Plane-wave PAW DFT in VASP 6.6.1, as the difference of total energies with and without a core hole, corrected on a surface for the hole's periodic images. Each functional takes the same structure, which r²SCAN+rVV10 in our DFT code relaxed, mostly from a learned potential's proposal. Each element's binding energies are tied to one measured line, so the functionals' agreement on their size shows little, and it's their changes between members that test them. The runs have a frozen core, and on our test molecules r²SCAN's 2p shifts of Al, Si, P and S were on average 6 to 7% larger than all-electron PySCF's, by up to 0.6 eV, and some metals' were off by as large a share or more. A small shift whose initial- and final-state parts nearly cancel can be off by a larger one. A member with unlike atoms of an element gives the sort that its note names. Unless the quantity names an element, that atom can be of another element from one member to the next, as the one that binds comes first. Outside metals each face has its own zero, its vacuum level, so a change of binding energy between faces includes that of their potentials, and spectra wouldn't show it as it stands. Members can differ in their site and coverage, and their own records have the known errors."], "members": [{"member": "Al(NMe2)3", "note": "1s of surface O bonded to H and 2 Al, and to Al of the species; its sort is unchecked against measurements", "r²SCAN": 2.06, "HSE06": 2.07, "PBEsol": 1.9}, {"member": "Ga(NMe2)3", "note": "1s of surface O bonded to H and 2 Al, and to Ga of the species; its sort is unchecked against measurements", "r²SCAN": 1.93, "HSE06": 1.95, "PBEsol": 1.79}, {"member": "In(NMe2)3", "note": "1s of surface O bonded to H and 2 Al, and to In of the species; its sort is unchecked against measurements", "r²SCAN": 1.87, "HSE06": 1.9, "PBEsol": 1.74}], "agreement": {"margin": 0.1, "all methods": {"on_each_member's_sign": {"agree": 3, "disagree": 0}, "on_each_pair's_order": {"agree": 2, "disagree": 0, "too_close_to_tell": 1}}, "HSE06 against r²SCAN": {"on_each_member's_sign": {"agree": 3, "disagree": 0}, "on_each_pair's_order": {"agree": 2, "disagree": 0, "too_close_to_tell": 1}, "mean_difference": 0.02, "mean_absolute_difference_as_percent_of_the_mean_size": 1.0, "mean_absolute_difference_in_changes_between_members_as_percent_of_their_mean_size": 10.5}, "PBEsol against r²SCAN": {"on_each_member's_sign": {"agree": 3, "disagree": 0}, "on_each_pair's_order": {"agree": 2, "disagree": 0, "too_close_to_tell": 1}, "mean_difference": -0.143, "mean_absolute_difference_as_percent_of_the_mean_size": 7.3, "mean_absolute_difference_in_changes_between_members_as_percent_of_their_mean_size": 15.8}}}]}